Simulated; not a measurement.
{"property": "adsorption energy", "adsorbate": "tBuNH2", "adsorbate_name": "tert-butylamine", "adsorbate_formula": "C4H11N", "surface": "Ir(111), with a quarter layer of O in fcc hollows (2×2)", "series": ["Adsorption of ammonia and the primary amines, RNH2, on Ir(111), with a quarter layer of O in fcc hollows (2×2), changing the group R"], "definition": "The energy of the slab with one adsorbate, less those of the relaxed clean slab and the free adsorbate, so that a negative one means binding. It has no zero-point, thermal or spin–orbit term.", "method": "Plane-wave PAW DFT, with a dipole correction and Gaussian smearing of 0.2 eV, extrapolated to none. r²SCAN+rVV10 relaxed the slabs at a cutoff of 570 eV with a shifted 2×2 mesh, and their energies are single points with a shifted 3×3 mesh. rev-vdW-DF2 and vdW-DF2 each relaxed the lowest structure and its references again, with no search of its own (so a looser form may be lower in it) and with the slab scaled to its own lattice, at 510 eV (570 for vdW-DF2). The free adsorbate is in a box, at Γ with 0.01 eV of smearing, relaxed from a conformer that the learned potential OrbMol chose. The DFT code's cutoffs are the middle of a smooth edge, and its single points have its search for lower electronic states. The slab's runs have no spin.", "slab": "The slab was cut from the bulk crystal, with 4 atomic layers. The lowest 2 are held at the bulk's places. Its cell has 64 Ir and 4 O, and one adsorbate on one side, which is 0.98 per nm².", "search": "The learned potential PET-MAD with D3 and another learned potential proposed poses from 240 starts and 48 further moves. DFT took a few steps in 10 trials, and went on to relax 2. The search was for the whole molecule, and didn't look for its reactions, whose products may lie much lower. Starts were put in contact, so a barrier may lie between the gas and a structure here.", "known_errors": "This sort of face wasn't checked against measurements. On others r²SCAN+rVV10 mostly bound small adsorbates too strongly, with mean errors of 23% for atoms, radicals and CO on bare metals, 31% for other molecules there and 41% on bare conducting compounds. Against the RPA on its own structures, on Cu, Ru, Mo and TiN, r²SCAN+rVV10 bound molecules more strongly by 0.42 eV on average (44%, in 38 cases), and atoms and radicals by 0.45 eV (12%, in 17). rev-vdW-DF2 did so by 21% and 13%. In 70 random cases, two searches that were at least as thorough as this one differed by over 0.05 eV in five (by up to 1.2 eV, or about 50%), and in a sixth only one of them found a minimum with the molecule whole. So a lower structure is missed in a few per cent or more. In 25 cases, 1.3 to 2 times the area moved the energy by 0.02 eV on average (1%), and 0.19 at most. On ten metallic faces two more held layers moved CO's and O's energies by 0.06 eV on average (2%), and by 0.13 at most. ", "adsorption_energy_eV": {"r²SCAN+rVV10": -1.9, "rev-vdW-DF2": -1.66, "vdW-DF2": -1.25}, "agreement": "The 3 functionals agree on the sign. They span 0.65 eV, or 34% of r²SCAN+rVV10's value.", "log10_of_the_desorption_rate_per_s": {"about": "Only an estimate, which takes the binding energy for the barrier. Its prefactor of 1e16 per second is assumed, and could be off by two or three powers of ten. Each 0.1 eV of error in the energy is about another, and r²SCAN+rVV10 mostly binds too strongly, so the true rate is probably higher, and may lie outside the range. A reaction may come first.", "150 °C": {"r²SCAN+rVV10": -7, "range_over_the_functionals": [-7, 1]}, "300 °C": {"r²SCAN+rVV10": -1, "range_over_the_functionals": [-1, 5]}}, "in_r²SCAN+rVV10": {"geometry": {"about": "A bond here is a distance within 0.4 Å of the sum of two covalent radii, or 0.3 Å with H.", "binding": "Its N is bonded to 1 Ir of the surface. It donates 2 hydrogen bonds.", "bonds_to_the_surface": {"adsorbate N (which had bonds to 1 C and 2 H) to surface Ir": {"ang": [2.18], "bond_index_ICOBI": [0.4]}}, "hydrogen_bonds_ang": [{"adsorbate N–H···O": 2.22}, {"adsorbate N–H···O": 2.22}], "height_of_its_lowest_N_over_the_outermost_O_ang": 0.99, "its_most_changed_bonds_free_and_adsorbed_ang": {"C–N": [[1.473, 1.513]]}, "angles_free_and_adsorbed_deg": {"at its bonded N": [[106.1, 109.6, 109.6], [105.4, 106.0, 106.1]]}, "largest_move_in_the_slab_but_for_H_ang": {"Ir": 0.13}, "shortest_distance_to_its_periodic_images_ang": 6.53}, "parts_of_the_energy_eV": {"straining_the_slab": 0.16, "straining_the_adsorbate": 0.12, "joining_the_two_in_those_shapes": -2.18}, "rVV10's_term_within_the_whole_eV": -0.54, "bader_charges_e": {"net_on_the_adsorbate's_atoms": 0.26, "at_its_closest_bonds_before_and_after": {"adsorbate N (which had bonds to 1 C and 2 H)": [-1.03, -1.01], "surface Ir": [-0.06, 0.13]}}, "dipole_of_the_free_adsorbate_debye": 1.21, "work_function_clean_and_covered_eV": [5.76, 4.52], "d_band_centre_of_the_clean_site_from_the_fermi_level_eV": {"Ir": -2.27}, "structure": {"about": "In Å, from the slab's nearest atom, with z along the outward normal.", "cell_ang": [[10.844, 0.0, 0.0], [-5.422, 9.391, 0.0], [0.0, 0.0, 29.0]], "adsorbate": ["C 0.44 1.75 3.44", "C 0.36 0.23 3.40", "C 1.73 -0.43 3.46", "C -0.51 -0.27 4.55", "N -0.36 -0.20 2.14", "H 1.09 2.14 2.65", "H -0.55 2.20 3.32", "H 0.85 2.07 4.40", "H 2.19 -0.22 4.42", "H 1.63 -1.52 3.36", "H 2.39 -0.07 2.67", "H -1.51 0.17 4.51", "H -0.06 0.01 5.51", "H -0.61 -1.36 4.53", "H -0.47 -1.22 2.22", "H -1.31 0.18 2.21"], "nearest_atoms_of_the_slab": ["Ir 0.00 0.00 0.00", "O -0.01 -3.12 1.17", "O -2.70 1.56 1.17", "O 2.74 1.59 1.13", "Ir -2.74 -0.06 -0.09", "Ir -1.42 -2.33 -0.09", "Ir 1.30 2.39 -0.08", "Ir 2.72 -0.06 -0.07", "Ir 1.41 -2.33 -0.07", "Ir -1.31 2.39 -0.07", "Ir 0.00 4.64 -0.06", "Ir 4.01 -2.32 -0.06"]}}, "as_the_other_functionals_relaxed_it": {"rev-vdW-DF2": {"lattice_longer_by_percent": 0.6, "bond_from_its_N_to_Ir_ang": 2.2}, "vdW-DF2": {"lattice_longer_by_percent": 4.0, "binding": "Its N is bonded to 1 Ir of the surface.", "bond_from_its_N_to_Ir_ang": 2.32}}, "orbital_levels_from_the_vacuum_eV": {"about": "An empty level within 1.2 eV of the vacuum is left out.", "r²SCAN+rVV10": {"free_adsorbate": {"highest_filled": -5.71}}}, "runs_below": "They are those on the slab with its adsorbate, and any that ran out of memory. The references' had like inputs, and are left out with their warnings. The first steps were stopped after six on purpose, which the DFT code can call a failure.", "run_times": ["relaxations with a learned potential, and not DFT (84 atoms): 19 s on one shared H100.", "search for poses with the learned potential PET-MAD-S 1.6.0 and D3 (84 atoms): 1,201 s on 16 vCPUs (AMD EPYC).", "r²SCAN+rVV10 first steps from several poses in the DFT code, 3 runs (84 atoms): 806 to 1,419 s each on 8 vCPUs (AMD EPYC).", "r²SCAN+rVV10 relaxation, 2 runs (84 atoms): 112 to 852 s each on 8 vCPUs (AMD EPYC).", "r²SCAN+rVV10 single point (84 atoms): 899 s on 8 vCPUs (AMD EPYC).", "rev-vdW-DF2 relaxation (84 atoms): 180 s on 8 vCPUs (AMD EPYC).", "rev-vdW-DF2 single point (84 atoms): 154 s on 8 vCPUs (AMD EPYC).", "vdW-DF2 relaxation (84 atoms): 491 s on 8 vCPUs (AMD EPYC).", "vdW-DF2 single point (84 atoms): 107 s on 16 vCPUs (AMD EPYC)."]}